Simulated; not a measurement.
{"formula": "C10H10Br4Cl2CuN2", "space_group": "C2/c", "property": "Bader charges", "method": {"name": "r²SCAN+rVV10, with Bader's analysis of the density", "program": "our DFT code", "known_error": "In our tests on over 100 crystals, our DFT code's and VASP's mean charges of an element differed by 0.01 e in the median, and by about 0.3 e at most, in perchlorates, where our DFT code's match a calculation with all the electrons."}, "notes": ["Sites are numbered by element in the order of the structure's list, and are given only where an element's atoms differ by 0.05 e or more.", "A Bader charge is not an oxidation state: in a salt it's usually smaller, and in an alloy it also counts how the atoms share the space.", "Our own script averages the atoms' charges, and gives any maximum of the density on a bond between two like atoms of a non-metal or metalloid to those atoms.", "The remaining notes are on the crystal's structure and ground state.", "r²SCAN binds monovalent Cu in halides too weakly against divalent Cu and the metal, by 0.3 to 0.5 eV for each Cu atom in our tests against measurement. So it makes the real CuCl, CuBr and CuI unstable, and halides with less Cu too stable.", "Without a U, the gap in r²SCAN+rVV10 of a compound with moments on an open d shell can be several times too narrow.", "r²SCAN+rVV10 can choose the wrong magnetic order, or give one to a crystal that really has none."], "values": {"mean_charges_e": {"N": -1.36, "H": 0.23, "Cu": 0.78, "C": 0.24, "Br": -0.59, "Cl": -0.18}, "charges_of_unlike_sites_e": {"H1": 0.16, "H2": 0.5, "H3": 0.15, "H4": 0.16, "H5": 0.16, "C1": 0.49, "C2": 0.06, "C3": 0.51, "C4": 0.07, "C5": 0.07}, "mean_basin_volumes_Å3": {"N": 13.9, "H": 5.2, "Cu": 13.9, "C": 10.5, "Br": 39.9, "Cl": 29.0}}, "structure": {"cell": {"a": 16.899, "b": 7.437, "c": 13.594, "beta": 99.36}, "sites": [["N", "8f", 0.101, 0.2012, 0.1141], ["H", "8f", 0.0131, 0.2269, 0.9897], ["H", "8f", 0.063, 0.2552, 0.1579], ["H", "8f", 0.0996, 0.0854, 0.877], ["H", "8f", 0.1904, 0.1748, 0.236], ["H", "8f", 0.2143, 0.467, 0.8662], ["Cu", "4e", 0, 0.5542, 0.25], ["C", "8f", 0.0734, 0.1798, 0.0165], ["C", "8f", 0.1213, 0.1013, 0.9559], ["C", "8f", 0.1747, 0.1505, 0.1568], ["C", "8f", 0.1983, 0.0475, 0.9988], ["C", "8f", 0.2258, 0.0728, 0.1], ["Br", "8f", 0.0812, 0.3401, 0.3523], ["Br", "8f", 0.0978, 0.255, 0.6986], ["Cl", "8f", 0.2389, 0.4524, 0.5738]], "relaxed_in": "r²SCAN+rVV10", "starting_structure": "a measured one from the Crystallography Open Database"}, "ground_state": {"method": "r²SCAN+rVV10", "program": "our DFT code", "energy_above_hull_meV_per_atom": 201, "magnetic_order": "antiferromagnetic"}, "notes_on_the_results": {"notes": ["The remaining notes are on the crystal's structure and ground state.", "Its volume ends 5% smaller than in the measured structure from which it began. The calculation leaves out thermal and zero-point expansion."]}, "run_times": {"this_property": ["Our DFT code, r²SCAN+rVV10 single point with Bader charges (58 atoms, 60 k-points, spin-polarised): 4.2 min on 16 vCPUs (Intel Xeon)."]}}